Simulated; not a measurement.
{"formula": "Cu15Si4", "space_group": "I-43d", "property": "core-level shift in X-ray photoemission", "of": {"line": "Cu 2p", "reference": "copper, in space group 225"}, "method": {"name": "r²SCAN without spin–orbit coupling, with a core electron lifted to the Fermi level on one atom in a supercell of 38 atoms, and the valence electrons relaxed (ΔSCF). Our own script subtracts the reference crystal's result", "program": "VASP 6.6.1", "known_error": "In our tests on 43 lines of metals it missed the measured shifts by 0.3 eV on average, and Pd's and Pt's in intermetallics were about 0.6 too high."}, "notes": ["The sites of Cu are numbered as the structure lists them, and a value without a site is the mean over its atoms.", "A positive shift is a higher binding energy than the reference's. The initial-state part is from the level's depth in the ground state, and the screening part is positive where the hole is screened less well than in the reference. Satellites, vibrations and surfaces are left out.", "The level's depth is from the crystal's own cell, and the screening part from two runs of the supercell with the same settings, with the hole and without. There the hole's atom is a species of its own, and the others may have softer PAW files.", "The reference was calculated at its measured structure."], "structure": {"cell": {"a": 9.613}, "sites": [["Cu", "12a", 0.375, 0, 0.25], ["Cu", "48e", 0.0388, 0.3874, 0.1626], ["Si", "16c", 0.2059, 0.2059, 0.2059]], "relaxed_in": "r²SCAN", "starting_structure": "a measured one from the Crystallography Open Database"}, "values": {"binding_energy_from_the_fermi_level_eV": 933.34, "binding_energy_shift_eV": 0.64, "initial_state_part_eV": 0.55, "screening_part_eV": 0.09, "binding_energy_from_the_fermi_level_by_site_eV": {"Cu1": 933.31, "Cu2": 933.34}, "binding_energy_shift_by_site_eV": {"Cu1": 0.61, "Cu2": 0.64}, "initial_state_part_by_site_eV": {"Cu1": 0.53, "Cu2": 0.56}, "screening_part_by_site_eV": {"Cu1": 0.08, "Cu2": 0.09}, "counted_from": "the Fermi level", "reference_counted_from": "the Fermi level"}, "ground_state": {"method": "r²SCAN", "program": "our DFT code", "energy_above_hull_meV_per_atom": 2, "magnetic_order": "none"}, "run_times": {"this_property": ["VASP, r²SCAN ground state with its core levels, 2 runs: 18 s (1 atom, 26×26×26 k-mesh) and 5.0 min (38 atoms, 6×6×6 k-mesh) on 16 vCPUs.", "VASP, r²SCAN ΔSCF core-level binding energy from a ground state and a core-hole run, 3 runs (4×4×4 k-mesh): from 3.9 min (27 atoms) to 16 min (38 atoms) on 16 vCPUs, summing to 27 min.", "Together these used 8.5 vCPU-hours.", "Its runs, timed or not, include those on its reference."]}}